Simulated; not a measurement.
{"formula": "Th3Ge2", "space_group": "P4/mbm", "property": "plasma frequency and Fermi velocity", "method": {"name": "r²SCAN", "program": "The DFT code and BoltzTraP2 26.3.1", "known_error": "In our tests on 28 metals, its plasma frequencies missed the measured ones by 13% in the median and were mostly too high, most of all in the magnets Fe and FeSn, at 1.7 and 2.6 times the measured."}, "notes": ["BoltzTraP2 interpolated the bands from 210 irreducible k-points. The sums over the Fermi surface are at 300 K, without spin–orbit coupling. The plasma frequency is Drude's, unscreened. All electrons are taken to have one mean free path λ, which isn't calculated. Correlations that make electrons heavier are left out."], "structure": {"cell": {"a": 8, "c": 4.16}, "sites": [["Th", "2a", 0, 0, 0], ["Th", "4h", 0.1769, 0.6769, 0.5], ["Ge", "4g", 0.3789, 0.8789, 0]], "relaxed_in": "r²SCAN", "starting_structure": "a measured one from the Crystallography Open Database"}, "values": {"plasma_frequency_eV": 2.89, "rms_fermi_velocity_1e5_m_per_s": 3.22, "resistivity_times_mean_free_path_1e-16_ohm_m2": 21.1, "lowest_plasma_frequency_eV": 2.65, "highest_plasma_frequency_eV": 3.01, "resistivity_times_mean_free_path_along_best_axis_1e-16_ohm_m2": 19.9, "resistivity_times_mean_free_path_along_worst_axis_1e-16_ohm_m2": 24.0}, "ground_state": {"method": "r²SCAN", "program": "dft", "energy_above_hull_meV_per_atom": 0, "magnetic_order": "none"}, "notes_on_the_results": {"notes": ["The plasma frequency is 3.01 eV in the ab plane and 2.65 along c, with a root mean square of 2.89. On their own k-mesh, these sums have 0.82 states per eV and atom at the Fermi level.", "The resistivity times λ is 19.9 × 10⁻¹⁶ Ω m² in the ab plane and 24.0 along c, with a harmonic mean of 21.1."]}, "run_times": {"this_property": ["r²SCAN single point with band energies (10 atoms, 160 k-points, bands at 42 k-points): 25 s on 4 vCPUs (AMD EPYC).", "r²SCAN single point with band energies, 4 runs (10 atoms, 160 k-points): from 13 s (bands at 90 k-points) to 24 s (bands at 320 k-points) on 16 vCPUs (AMD EPYC), summing to 75 s.", "BoltzTraP2, band interpolation and Boltzmann transport, 3 runs (10 atoms, 8 bands): from 3 s (42 irreducible k-points) to 4 s (210 irreducible k-points) on 4 vCPUs (AMD EPYC), summing to 10 s.", "Together these used 22 vCPU-minutes."]}}